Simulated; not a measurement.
{"formula": "Ba3Mg7In4", "space_group": "C2/m", "property": "electric field gradients and quadrupole couplings", "method": {"name": "r²SCAN", "program": "dft", "known_error": "In our tests on 74 crystals, 83 quadrupole couplings of various elements lay typically 10% from the measured ones, and within 25% four times in five, though small ones can be far off."}, "notes": ["The gradients are for atoms at rest. Vzz is the tensor's principal value of largest size. A coupling is the size of eQVzz/h, for the isotope's tabulated quadrupole moment Q (Stone, IAEA, INDC(NDS)-0833, 2021). A site's number counts its element's sites in the structure's order.", "Spin–orbit coupling is left out, which can move the gradients at and beside In. In our tests it moved some heavy elements' by next to nothing, and Bi's in Bi₂Se₃ by over half."], "caution": "Some of these results are doubtful; see the notes after them.", "values": {"sites": {"Ba1": {"Vzz_1e21_V_per_m2": -4.68, "asymmetry": 0.3, "isotope": "137Ba", "quadrupole_coupling_size_MHz": 26.7, "highest_NQR_line_MHz": 13.6}, "Ba2": {"Vzz_1e21_V_per_m2": 6.55, "asymmetry": 0.42, "isotope": "137Ba", "quadrupole_coupling_size_MHz": 37.4, "highest_NQR_line_MHz": 19.2}, "Mg1": {"Vzz_1e21_V_per_m2": -0.89, "asymmetry": 0.36, "isotope": "25Mg", "quadrupole_coupling_size_MHz": 4.31, "highest_NQR_line_MHz": 1.26}, "Mg2": {"Vzz_1e21_V_per_m2": -0.91, "asymmetry": 0.82, "isotope": "25Mg", "quadrupole_coupling_size_MHz": 4.37, "highest_NQR_line_MHz": 1.19}, "Mg3": {"Vzz_1e21_V_per_m2": 0.49, "asymmetry": 0.71, "isotope": "25Mg", "quadrupole_coupling_size_MHz": 2.36, "highest_NQR_line_MHz": 0.656}, "Mg4": {"Vzz_1e21_V_per_m2": -0.57, "asymmetry": 0.92, "isotope": "25Mg", "quadrupole_coupling_size_MHz": 2.74, "highest_NQR_line_MHz": 0.735}, "In1": {"Vzz_1e21_V_per_m2": 4.88, "asymmetry": 0.66, "Vzz_axis": "at 45° to its shortest bond (to Mg)", "isotope": "115In", "quadrupole_coupling_size_MHz": 91.1, "highest_NQR_line_MHz": 14.6}, "In2": {"Vzz_1e21_V_per_m2": 4.64, "asymmetry": 0.72, "Vzz_axis": "towards a neighbouring Mg", "isotope": "115In", "quadrupole_coupling_size_MHz": 86.7, "highest_NQR_line_MHz": 13.8}}}, "structure": {"cell": {"a": 18.562, "b": 5.113, "c": 10.594, "beta": 124.24}, "sites": [["Ba", "2a", 0, 0, 0], ["Ba", "4i", 0.295, 0, 0.2936], ["Mg", "2c", 0, 0, 0.5], ["Mg", "4i", 0.1516, 0, 0.4245], ["Mg", "4i", 0.3309, 0, 0.9815], ["Mg", "4i", 0.4988, 0, 0.6894], ["In", "4i", 0.1269, 0, 0.8384], ["In", "4i", 0.3455, 0, 0.7134]], "relaxed_in": "r²SCAN", "starting_structure": "a calculated one from the Alexandria database"}, "ground_state": {"method": "r²SCAN", "program": "dft", "energy_above_hull_meV_per_atom": 33, "magnetic_order": "none"}, "notes_on_the_results": {"notes": ["By Löwdin's projections, In1's p orbital along the axis of Vzz holds 1.04 electrons, and the two across it 1.06 each on average; In2's p orbital along the axis of Vzz holds 1.01 electrons, and the two across it 1.08 each on average. These counts move charge from anions to cations, so they compare only between sites with like neighbours, and to about 0.03 electron. In our tests an imbalance of under 0.2 electron followed the gradient poorly.", "At Ba1, Ba2, Mg1, Mg2, Mg3 and Mg4, a coarser mesh of k-points may change the gradient by up to a quarter, or by 0.04 × 10²¹ V/m² where it is small.", "Where the asymmetry is near 1, Vzz's sign and axis say little."]}, "run_times": {"this_property": ["r²SCAN single point with electric field gradients, 2 runs (14 atoms): 15 s (240 k-points) and 22 s (432 k-points) on 16 vCPUs (AMD EPYC).", "r²SCAN single point (14 atoms, 240 k-points): 18 s on 16 vCPUs (AMD EPYC).", "Together these used 15 vCPU-minutes."]}}